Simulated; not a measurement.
{"formula": "YRhGe3", "space_group": "I4mm", "property": "Bader charges", "method": {"name": "r²SCAN, with Bader's analysis of the density", "program": "our DFT code", "known_error": "In our tests on over 100 crystals, our DFT code's and VASP's mean charges of an element differed by 0.01 e in the median, and by about 0.3 e at most, in perchlorates, where our DFT code's match a calculation with all the electrons."}, "notes": ["Sites are numbered by element in the order of the structure's list, and are given only where an element's atoms differ by 0.05 e or more.", "A Bader charge is not an oxidation state: in a salt it's usually smaller, and in an alloy it also counts how the atoms share the space.", "Our own script averages the atoms' charges, and gives any maximum of the density on a bond between two like atoms of a non-metal or metalloid to those atoms.", "Electrons between the atoms, as in an electride, count as an atom's unless the density has a maximum there."], "values": {"mean_charges_e": {"Y": 1.76, "Rh": -1.03, "Ge": -0.24}, "charges_of_unlike_sites_e": {"Ge1": -0.53, "Ge2": -0.1}, "mean_basin_volumes_Å3": {"Y": 16.4, "Rh": 20.9, "Ge": 19.0}}, "structure": {"cell": {"a": 4.339, "c": 10.021}, "sites": [["Y", "2a", 0, 0, 0], ["Rh", "2a", 0, 0, 0.338], ["Ge", "2a", 0, 0, 0.5731], ["Ge", "4b", 0, 0.5, 0.2325]], "relaxed_in": "r²SCAN", "starting_structure": "a calculated one from the Open Quantum Materials Database"}, "ground_state": {"method": "r²SCAN", "program": "our DFT code", "energy_above_hull_meV_per_atom": 64, "magnetic_order": "none"}, "run_times": {"this_property": ["Our DFT code, r²SCAN single point with Bader charges (5 atoms, 972 k-points): 29 s on 4 vCPUs (Intel Xeon)."]}}